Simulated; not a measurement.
{"formula": "Tc3Ir", "space_group": "P6_3/mmc", "property": "optical response and colour of a metal", "method": {"name": "r²SCAN", "program": "dft", "known_error": "In our tests on 21 metals, its reflectance near 633 nm missed the measured one by 4 percentage points in the median, but by 19 to 28 in copper, TiN and AuAl₂, and in an earlier test by 38 in VN."}, "notes": ["The spectrum is that of independent particles, without local fields or spin–orbit coupling. The free electrons' damping isn't calculated, but taken as 0.1 eV. The transitions between bands are smeared by 0.1 eV, and their lifetimes, which would smooth peaks and dips, are left out.", "A reflectance is a flat surface's at normal incidence, and the colour is that of its mirror reflection in daylight. They and ε are means over polarisations. The film is free-standing and has that mean ε, and the sunlight is AM1.5G. The sphere is far smaller than the wavelength, and a value for a range is a mean over photon energy. The dip is the lowest clear local minimum from 390 to 750 nm, and its place is only rough.", "The lowest plasmon is taken as the first energy at which ε₁ rises through zero with an ε₂ under 2, or under 5 if that zero is sharp. The strongest peak of energy loss can lie far higher. Over 8 eV ε₁ often grazes zero, so the plasmon can be many eV wide, and another zero could have counted. Its energy hasn't been tested against measurement."], "structure": {"cell": {"a": 5.492, "c": 4.332}, "sites": [["Tc", "6h", 0.8387, 0.6774, 0.25], ["Ir", "2c", "1/3", "2/3", 0.25]], "relaxed_in": "r²SCAN", "starting_structure": "a calculated one from the Materials Project"}, "values": {"unscreened_plasma_energy_of_free_electrons_eV": 6.38, "least_unscreened_plasma_energy_over_polarisations_eV": 5.7, "polarisation_of_plasmon_and_onset": "along c", "lowest_plasmon_eV": 11.59, "interband_onset_eV": null, "reflectance_percent": {"450 nm": 69, "550 nm": 60, "633 nm": 57, "650 nm": 57}, "permittivity_at_633_nm": {"ε1": 11, "ε2": 30}, "dip_in_reflectance": {"wavelength_nm": 630, "reflectance_percent": 57}, "interband_ε2": {"0.5 eV": 102, "0.75 eV": 71, "1 eV": 49, "1.25 eV": 38, "1.5 eV": 30, "2 eV": 29, "3 eV": 41, "5 eV": 12}, "colour_CIELAB": {"L*": 82, "a*": 0, "b*": -7, "C*": 7}, "sunlight_absorbed_by_an_opaque_piece_percent": 33, "daylight_through_a_10_nm_film_percent": 10, "width_of_hyperbolic_range_eV": 0.0, "absorption_of_a_small_sphere_in_water_um2_per_um3": {"400 to 700 nm": 5.6, "700 to 1350 nm": 3.7}, "mean_interband_ε2_from_800_to_2500_nm": 55}, "ground_state": {"method": "r²SCAN", "program": "dft", "energy_above_hull_meV_per_atom": 0, "magnetic_order": "none"}, "notes_on_the_results": {"notes": ["The free electrons' plasma energy is 6.38 eV (5.7 across c and 7.6 along c). The plasmon is given for light polarised along c, where the crystal conducts best. That polarisation's ε₁ first rises through zero at 2.04 eV, but with an ε₂ of 36 that is too damped to count as a plasmon. The lowest zero that is sharp, or has little loss, is the plasmon at 11.59 eV.", "Up to 8 eV, the mean ε₂ of the transitions between bands has a local peak of 54 at 2.6 eV. For light polarised along c, the ε₂ of the transitions between bands is already over 1 at 0.3 eV, the lowest energy that is looked at, so no onset is given. A clear window, in which it stays under 1 just above the plasmon, is looked for only where the plasmon lies under 5 eV.", "At 633 nm, by axis, ε is 17 + 27i across c and −0.65 + 36i along c. Depending on the polarisation, it reflects 54% across c and 63% along c, a contrast of 10 points by the unrounded values.", "The absorption of a small sphere of it in water has no strong, clear peak between 0.5 and 5 eV, but rises to 27 μm² per μm³ by 5 eV. The sphere's plasmon needs ε₁ near −3.5 and a small ε₂.", "From 1.47 eV to 2.03 eV, ε₁ is negative for one polarisation and positive for another, and that is the widest of several such stretches. But to count as hyperbolic it has to be larger in size than ε₂ in both, and no such range is 0.05 eV wide. Within that stretch it comes nearest at 1.57 eV, where ε is 5.9 + 26i across c and −8.5 + 38i along c."]}, "run_times": {"this_property": ["r²SCAN single point with independent-particle optics (8 atoms, 640 k-points, 140 bands, k·p interpolation between the k-points): 1.9 min on 4 vCPUs (Intel Xeon)."]}}